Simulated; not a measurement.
{"formula": "Tl2Ta2O7", "space_group": "Fd-3m", "property": "electric field gradients and quadrupole couplings", "method": {"name": "r²SCAN", "program": "dft", "known_error": "In our tests on 74 crystals, 83 quadrupole couplings of various elements lay typically 10% from the measured ones, and within 25% four times in five, though small ones can be far off."}, "notes": ["The gradients are for atoms at rest. Vzz is the tensor's principal value of largest size. A coupling is the size of eQVzz/h, for the isotope's tabulated quadrupole moment Q (Stone, IAEA, INDC(NDS)-0833, 2021). A site's number counts its element's sites in the structure's order.", "Spin–orbit coupling is left out, which can move the gradients at and beside Tl and Ta. In our tests it moved some heavy elements' by next to nothing, and Bi's in Bi₂Se₃ by over half.", "We haven't compared a gradient at Tl with measurement, so the known error doesn't cover it."], "caution": "Some of these results are doubtful; see the notes after them.", "values": {"sites": {"Tl": {"Vzz_1e21_V_per_m2": -34.9, "asymmetry": 0.0}, "Ta": {"Vzz_1e21_V_per_m2": -5.21, "asymmetry": 0.0, "isotope": "181Ta", "quadrupole_coupling_size_MHz": 399, "highest_NQR_line_MHz": 85.6}, "O1": {"Vzz_1e21_V_per_m2": 0.0}, "O2": {"Vzz_1e21_V_per_m2": -1.01, "asymmetry": 0.64, "Vzz_axis": "along ⟨100⟩", "isotope": "17O", "quadrupole_coupling_size_MHz": 0.624, "highest_NQR_line_MHz": 0.175}}}, "structure": {"origin_choice": 2, "cell": {"a": 10.624}, "sites": [["Tl", "16c", 0, 0, 0], ["Ta", "16d", 0.5, 0.5, 0.5], ["O", "8a", 0.125, 0.125, 0.125], ["O", "48f", 0.4384, 0.125, 0.125]], "relaxed_in": "r²SCAN", "starting_structure": "a calculated one from the Alexandria database"}, "ground_state": {"method": "r²SCAN", "program": "dft", "energy_above_hull_meV_per_atom": 48, "magnetic_order": "none"}, "notes_on_the_results": {"notes": ["By Löwdin's projections, O2's p orbital along the axis of Vzz holds 1.67 electrons, and the two across it 1.65 each on average. These counts move charge from anions to cations, so they compare only between sites with like neighbours, and to about 0.03 electron. In our tests an imbalance of under 0.2 electron followed the gradient poorly.", "At Tl and Ta, a coarser mesh of k-points may change the gradient by up to a quarter, or by 0.04 × 10²¹ V/m² where it is small.", "The remaining notes are on the crystal's structure and ground state.", "The ground state's bands, in r²SCAN, touch or overlap only slightly, and that functional can close a real gap.", "Spin–orbit coupling takes the ground state's density of states at the Fermi level from 0.04 to 0.01 per eV per atom."]}, "run_times": {"this_property": ["r²SCAN single point with electric field gradients (22 atoms, 9×9×9 k-mesh): 13 s on 16 vCPUs (Intel Xeon).", "r²SCAN single point with electric field gradients (22 atoms, 7×7×7 k-mesh): 21 s on 4 vCPUs (Intel Xeon).", "r²SCAN single point (22 atoms, 7×7×7 k-mesh): 29 s on 4 vCPUs (Intel Xeon).", "Together these used 6.8 vCPU-minutes."]}}